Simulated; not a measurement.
{"formula": "BiVO4", "space_group": "C2", "property": "electronic permittivity and Born charges", "method": {"name": "HSE06 perturbation theory, with the ions held, on the structure from r²SCAN", "program": "dft", "known_error": "In our tests of HSE06 on 19 crystals without moments, the electronic permittivity was typically 2% from the measured one, and at worst 35% too low."}, "notes": ["The indices and the reflectance, at normal incidence, hold well below the gap and above the vibrations, and the polarisability is by Clausius and Mossotti's relation. A single permittivity is a mean over directions, and the single index and the reflectance follow from the mean electronic permittivity. The principal indices are listed lowest first, and the birefringence is their spread.", "Tensors have x along a and y in the plane of a and b, and a Born tensor is that of the atom at its site's listed position, with a row for each direction of the field. An element's sites are numbered in the structure's order.", "The structure's stability wasn't tested in HSE06.", "The values leave out spin–orbit coupling.", "The remaining notes are on the crystal's structure and ground state.", "With spin–orbit coupling a gap in r²SCAN is usually too narrow, so it needn't be nearer the real one than the gap without."], "values": {"electronic_permittivity": 4.31, "refractive_index": 2.07, "principal_refractive_indices": [1.963, 2.021, 2.231], "birefringence": 0.269, "reflectance_below_the_gap": 0.122, "electronic_polarisability_Å3_per_formula_unit": 11.6, "electronic_permittivity_tensor": [[4.57, 0, 0.45], [0, 3.85, 0], [0.45, 0, 4.49]], "born_charges_e": [{"site": "Bi", "mean": 4.72, "tensor": [[5.17, 0, 1.56], [0, 3.85, 0], [0.02, 0, 5.13]]}, {"site": "V", "mean": 4.32, "tensor": [[4.62, 0, -0.67], [0, 3.91, 0], [1.5, 0, 4.42]]}, {"site": "O1", "mean": -2.29, "tensor": [[-1.75, -1.12, 0.53], [-0.98, -2.27, 1.39], [0.67, 1.85, -2.84]]}, {"site": "O2", "mean": -2.23, "tensor": [[-3.15, -1.2, -0.97], [-1.2, -1.61, -0.04], [-1.43, -0.19, -1.93]]}]}, "measured": ["Measured on BiVO4 (phase not stated): refractive index 2.45 (single crystal, at 670 nm, mean refractive index)."], "structure": {"cell": {"a": 7.734, "b": 5.485, "c": 5.263, "beta": 123.84}, "sites": [["Bi", "2a", 0, 0, 0], ["V", "2b", 0, 0.4327, 0.5], ["O", "4c", 0.1212, 0.2621, 0.8354], ["O", "4c", 0.193, 0.6101, 0.5433]], "relaxed_in": "r²SCAN", "starting_structure": "a calculated one from the Materials Project"}, "ground_state": {"method": "r²SCAN", "program": "dft", "energy_above_hull_meV_per_atom": 51, "magnetic_order": "none"}, "notes_on_the_results": {"notes": ["The remaining notes are on the crystal's structure and ground state.", "The crystal lies 51 meV per atom above another structure of this formula, one from the Materials Project in space group I4_1/a.", "Without spin–orbit coupling, a wide gap in r²SCAN of an oxide of Bi is typically within about 10% of the measured edge of absorption."]}, "run_times": {"this_property": ["HSE06 single point (6 atoms, 3×3×3 k-mesh): 8 s on 16 vCPUs (Intel Xeon).", "HSE06 DFPT permittivity and Born charges with their ground state (6 atoms, 3×3×3 k-mesh, further k-points of its own for the field's response): 12 s on 16 vCPUs (AMD EPYC).", "Together these used 5.3 vCPU-minutes."]}}